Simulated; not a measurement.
{"formula": "MgZn2(AsO4)2", "space_group": "P2_1/c", "property": "point defect", "of": {"defect": "Mg on Zn's site"}, "method": {"name": "DD-RSH-CAM supercell at one k-point, with the atoms held where r²SCAN left them after a search in PBEsol, and corrected for its size", "program": "VASP 6.6.1, with our DFT code for the band gap and the permittivities, and pydefect 0.10.1 for the correction"}, "notes": ["Charges from +2 to −2 were calculated, in a supercell of 78 atoms whose images lie 9.9 Å apart. There, at one mean-value k-point, away from Γ, VASP relaxed 17 defect structures with PBEsol, and then, with r²SCAN, the best at each charge that the defect held. A relaxation stops, often at its first step in the second functional, once it is predicted to gain under 4 meV more in the first or 8 meV in the second, and that gain is counted. One that runs out of steps may have up to 50 meV left. The size correction (after Kumagai and Oba) uses a static permittivity of 6.4 to 8.3 by axis.", "An electron that might trap itself beside it wasn't sought. Only the nearest neighbours are listed, so longer bonds may be left out.", "In our tests on nine oxides of Zn, Cd or main-group metals, DD-RSH-CAM's gap was always wider than the measured one, by 0.7 eV on average. So this gap may be too wide, and levels may lie nearer one edge or both than is given.", "The remaining notes are on the crystal's structure and ground state.", "The gap in r²SCAN is typically 20 to 30% too narrow, by our tests."], "caution": "Some of these results are doubtful; see the notes after them.", "values": {"host_band_gap_eV": 7.4, "stable_charges": null, "transition_levels": [{"charges": "+1/0", "above_valence_band_eV": null, "below_conduction_band_eV": null}]}, "structure": {"cell": {"a": 5.296, "b": 8.401, "c": 8.871, "beta": 119.76}, "sites": [["Mg", "2a", 0, 0, 0], ["Zn", "4e", 0.0175, 0.1388, 0.6127], ["As", "4e", 0.3536, 0.6939, 0.3062], ["O", "4e", 0.1762, 0.6278, 0.7436], ["O", "4e", 0.2132, 0.5668, 0.1357], ["O", "4e", 0.2753, 0.6365, 0.4595], ["O", "4e", 0.2847, 0.1982, 0.1155]], "relaxed_in": "r²SCAN", "starting_structure": "a calculated one from the Materials Project"}, "ground_state": {"method": "r²SCAN", "program": "our DFT code", "energy_above_hull_meV_per_atom": 0, "magnetic_order": "none"}, "notes_on_the_results": {"notes": ["VASP then ran DD-RSH-CAM on two of the defect's structures and on the perfect cell, with the atoms held. Those are the states that were stable in r²SCAN or might become so, and the hybrid hasn't tested any other charge. The valence-band top is the perfect cell's highest level, moved by r²SCAN's step from its k-point to the true top, and the gap of 7.4 eV is DD-RSH-CAM's by our DFT code. DD-RSH-CAM's share of exact exchange falls from 100% at short range to 34% at long range, which is the inverse of the crystal's electronic permittivity, and is half way between at 0.4 Å.", "The study in r²SCAN has these doubts. A hole traps itself beside it by 0.76 eV, and in the perfect crystal by 0.83 eV, so the defect hardly binds it, and the energy and levels at a charge of +1 aren't counted. The hybrid ran only on its structures, so a level beside a charge of +1 isn't settled here either.", "As the Fermi level rises through the gap, the defect's charge seems to go from +1 to 0. (+1/0) isn't settled, and came out 1.42 eV above the valence-band top and 5.98 eV below the conduction-band bottom. No negative state was found to be stable in the gap.", "Counting from the valence-band top, the study from r²SCAN's energies, in HSE06's gap of 4.9 eV, has (+1/0) at 0.76 eV. That puts (+1/0) 4.13 eV below HSE06's conduction-band bottom. That study's energy at a charge of +1 isn't plain r²SCAN's, whose self-interaction tends to spread a carrier. The trapped hole's energy is taken from its orbital, as calculated in the same structure without that carrier. Not all of that study's levels are settled.", "At a charge of 0, it has 5 O at 1.96 to 2.16 Å, where Zn had 5 O at 1.96 to 2.32 Å. At a charge of +1, with one unpaired electron and 87% of the atoms' spin on two O, it has 5 O at 1.96 to 2.15 Å, where Zn had 5 O at 1.96 to 2.32 Å.", "At a charge of +1, DD-RSH-CAM leaves a force of 1.9 eV/Å, net of any in the perfect cell, on an atom, so that state might gain up to some tenths of an eV by relaxing. With self-interaction taken out, the study in r²SCAN traps a hole 0.76 eV from the valence-band top, at a charge of +1. Methods can differ by half an eV or more on such a carrier, even on one structure."], "on_the_method": {"known_error": "This sort of defect wasn't checked systematically, but donors' levels deeper than 0.1 eV were 0.4 eV from measured ones on average, and anion vacancies' 0.2 eV."}}, "run_times": {"this_property": ["Our DFT code, r²SCAN DFPT permittivity and Born charges with their ground state (26 atoms, 36 k-points, further k-points of its own for the field's response): 51 s on 4 vCPUs (AMD EPYC).", "Our DFT code, RPA@r²SCAN dielectric matrix at one q-point with its ground state (26 atoms, 2 k-points, 1,429 empty bands, 150 eV screening cutoff): 22 s on 16 vCPUs (AMD EPYC).", "Our DFT code, DD-RSH-CAM single point (26 atoms, 20 k-points): 50 s on 16 vCPUs (AMD EPYC).", "Our DFT code, DD-RSH-CAM's screened stand-in single point with band energies (26 atoms, 20 k-points, bands at 4 k-points): 99 s on 16 vCPUs (AMD EPYC).", "Our DFT code, r²SCAN single point (26 atoms, 36 k-points): 28 s on 4 vCPUs (Intel Xeon).", "Our DFT code, HSE06 single point with band energies (26 atoms, 20 k-points, bands at 4 k-points): 2.4 min on 16 vCPUs (Intel Xeon).", "Our DFT code, r²SCAN single point with band energies (26 atoms, 60 k-points, bands at 4 k-points): 6 s on 16 vCPUs (AMD EPYC).", "Our DFT code, r²SCAN DFPT Γ-point phonons, permittivity and Born charges with their ground state (26 atoms, 36 k-points, further k-points of its own for the field's response): 1.9 min on 16 vCPUs (Intel Xeon).", "pydefect, finite-size charge corrections, 23 runs: 2 to 6 s each on 4 vCPUs (AMD EPYC), summing to 71 s.", "Its runs, timed or not, include those on the perfect crystal, and the semilocal search for the defect's structures."]}}